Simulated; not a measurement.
{"formula": "YCo2Si2", "space_group": "I4/mmm", "property": "optical response and colour of a metal", "method": {"name": "r²SCAN", "program": "dft", "known_error": "In our tests on 21 metals, its reflectance near 633 nm missed the measured one by 4 percentage points in the median, but by 19 to 28 in copper, TiN and AuAl₂, and in an earlier test by 38 in VN."}, "notes": ["The spectrum is that of independent particles, without local fields or spin–orbit coupling. The free electrons' damping isn't calculated, but taken as 0.1 eV. The transitions between bands are smeared by 0.1 eV, and their lifetimes, which would smooth peaks and dips, are left out.", "A reflectance is a flat surface's at normal incidence, and the colour is that of its mirror reflection in daylight. They and ε are means over polarisations. The film is free-standing and has that mean ε, and the sunlight is AM1.5G. The sphere is far smaller than the wavelength, and a value for a range is a mean over photon energy. The dip is the lowest clear local minimum from 390 to 750 nm, and its place is only rough.", "The lowest plasmon is taken as the first energy at which ε₁ rises through zero with an ε₂ under 2, or under 5 if that zero is sharp. The strongest peak of energy loss can lie far higher. Over 8 eV ε₁ often grazes zero, so the plasmon can be many eV wide, and another zero could have counted. Its energy hasn't been tested against measurement."], "structure": {"cell": {"a": 3.851, "c": 9.734}, "sites": [["Y", "2a", 0, 0, 0], ["Co", "4d", 0, 0.5, 0.25], ["Si", "4e", 0, 0, 0.3703]], "relaxed_in": "r²SCAN", "starting_structure": "a calculated one from the Materials Project"}, "values": {"unscreened_plasma_energy_of_free_electrons_eV": 4.08, "least_unscreened_plasma_energy_over_polarisations_eV": 3.45, "polarisation_of_plasmon_and_onset": "along c", "lowest_plasmon_eV": 17.42, "interband_onset_eV": null, "reflectance_percent": {"450 nm": 42, "550 nm": 40, "633 nm": 49, "650 nm": 50}, "permittivity_at_633_nm": {"ε1": -2.7, "ε2": 14}, "dip_in_reflectance": {"wavelength_nm": 500, "reflectance_percent": 38}, "interband_ε2": {"0.5 eV": 47, "0.75 eV": 44, "1 eV": 27, "1.25 eV": 21, "1.5 eV": 17, "2 eV": 13, "3 eV": 12, "5 eV": 7.1}, "plasmonic_quality_−ε1/ε2_at_633_nm": 0.19, "colour_CIELAB": {"L*": 71, "a*": 7, "b*": 0, "C*": 7}, "sunlight_absorbed_by_an_opaque_piece_percent": 45, "daylight_through_a_10_nm_film_percent": 40, "width_of_hyperbolic_range_eV": 0.0, "absorption_of_a_small_sphere_in_water_um2_per_um3": {"400 to 700 nm": 18, "700 to 1350 nm": 7.2}, "mean_interband_ε2_from_800_to_2500_nm": 31}, "ground_state": {"method": "r²SCAN", "program": "dft", "energy_above_hull_meV_per_atom": 0, "magnetic_order": "none"}, "notes_on_the_results": {"notes": ["The free electrons' plasma energy is 4.08 eV (3.5 across c and 5.1 along c). The plasmon is given for light polarised along c, where the crystal conducts best. That polarisation's ε₁ first rises through zero at 1.96 eV, but with an ε₂ of 5.9 that is too damped to count as a plasmon. The lowest zero that is sharp, or has little loss, is the plasmon at 17.42 eV.", "Up to 8 eV, the mean ε₂ of the transitions between bands has local peaks of 49 at 0.6 eV, 13 at 3.1 eV and 9.7 at 6.4 eV. For light polarised along c, the ε₂ of the transitions between bands is already over 1 at 0.3 eV, the lowest energy that is looked at, so no onset is given. A clear window, in which it stays under 1 just above the plasmon, is looked for only where the plasmon lies under 5 eV.", "At 633 nm, by axis, ε is −4.0 + 18i across c and 0.00 + 5.9i along c. Depending on the polarisation, it reflects 57% across c and 33% along c, a contrast of 23 points by the unrounded values.", "The absorption of a small sphere of it in water has no strong, clear peak between 0.5 and 5 eV, but rises to 47 μm² per μm³ by 5 eV. The sphere's plasmon needs ε₁ near −3.5 and a small ε₂.", "From 0.51 eV to 1.71 eV, ε₁ is negative for one polarisation and positive for another, and that is the widest of several such stretches. But to count as hyperbolic it has to be larger in size than ε₂ in both, and no such range is 0.05 eV wide. Within that stretch it comes nearest at 0.65 eV, where ε is 9.8 + 42i across c and −63 + 82i along c."]}, "run_times": {"this_property": ["r²SCAN single point with independent-particle optics (5 atoms, 864 k-points, 38 empty bands): 2.9 min on 4 vCPUs (Intel Xeon)."]}}